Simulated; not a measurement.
{"formula": "LaTiO3", "space_group": "Pnma", "property": "pair of antisites", "of": {"defect": "La and Ti on each other's sites", "charge": 0}, "method": {"name": "r²SCAN+U (U = 1.4 eV on Ti) supercell, relaxed in a fixed cell", "program": "dft", "known_error": "It wasn't checked against measurement; in seven tests a larger cell changed it by up to 0.34 eV, and may change it by more where the two atoms aren't neighbours or leave their sites."}, "notes": ["Two nearby atoms of unlike elements, from among La and Ti, were exchanged in an antiferromagnetic supercell of 80 atoms that repeats every 11.2 Å, and all atoms were relaxed in the fixed cell.", "Only the neutral defect was calculated, though in a crystal with a gap a charged one may cost less.", "The remaining notes are on the crystal's structure and ground state.", "r²SCAN+U can choose the wrong magnetic order, or give one to a crystal that really has none.", "A U can give moments to a compound with one d electron that really has none, as it does the metal SrVO₃, and VO₂, whose ions really pair."], "caution": "Some of these results are doubtful; see the notes after them.", "structure": {"cell": {"a": 5.637, "b": 7.963, "c": 5.621}, "sites": [["La", "4c", 0.0517, 0.25, 0.4922], ["Ti", "4a", 0, 0, 0], ["O", "4c", 0.4907, 0.25, 0.585], ["O", "8d", 0.1999, 0.5424, 0.7093]], "relaxed_in": "r²SCAN+U (U = 1.4 eV on Ti)", "starting_structure": "a measured one from the Crystallography Open Database"}, "values": {"energy_to_exchange_two_nearby_atoms_eV": 4.2}, "ground_state": {"method": "r²SCAN+U", "program": "dft", "energy_above_hull_meV_per_atom": 0, "magnetic_order": "antiferromagnetic"}, "notes_on_the_results": {"notes": ["The cheapest pair is La–Ti (3.22 Å), whose exchange takes 4.20 eV.", "The mean distance to the atoms that were nearest to each site goes from 2.54 to 2.54 Å with Ti on La's site (6 O, which end at 1.96 to 3.70 Å) and from 2.05 to 2.32 Å with La on Ti's site (6 O). The distances that shorten by 0.4 Å or more, to under 3.6 Å, are 3 O–Ti from 2.44 to 2.00 Å, 1 O–Ti from 2.53 to 2.11 Å, 1 La–Ti from 4.04 to 3.53 Å, 2 Ti–Ti from 3.69 to 3.13 Å, 1 O–Ti from 3.20 to 2.33 Å, 1 O–Ti from 3.49 to 2.99 Å and 6 more, which may include new bonds. Besides, 1 Ti and 1 O move by 0.7 to 1.1 Å.", "The exchanged atoms' moments: Ti +0.7 μB, against +0.6 on its own site. Each is counted in a sphere whose size follows the atom's shortest bond, so part of a change can come from that. The crystal's gap in r²SCAN+U is 1.05 eV, and the swap leaves no level deep in it, and no free electrons or holes.", "With a U, electrons can settle in several states. Those beside the swap weren't fully searched, and no start moved an electron between atoms, so a lower state may have been missed.", "A learned potential (PET-OMat) gave DFT its first guesses. It also pushed the atoms around this pair to look for other minima, and the lowest that it reached in that way led DFT to the form that counts. Also relaxed: La–Ti (3.42 Å), 0.03 eV higher; La–Ti (3.69 Å) from its first guess, 0.04 eV higher; La–Ti (3.22 Å) from its first guess, 0.07 eV higher; La–Ti (3.49 Å) from a pushed guess, 0.08 eV higher; La–Ti (3.49 Å) from its first guess, 0.13 eV higher; La–Ti (3.69 Å) from a pushed guess, 0.26 eV higher.", "The remaining notes are on the crystal's structure and ground state.", "The lowest calculated mixture of competing phases rests on the fitted energy of Ti, with which that metal's compounds are usually off by 0.1 eV for each of its atoms, and seldom by over 0.3. Alloys and other metal-rich compounds of Ti are left out in r²SCAN+U, and one of them might lower the mixture."]}, "run_times": {"this_property": ["The learned potential PET-OMat, relaxations of a supercell with an antisite pair (80 atoms, 4 defect positions): 85 s on 16 vCPUs (AMD EPYC).", "r²SCAN+U relaxation in a fixed cell, 9 runs (80 atoms, 8 k-points, spin-polarised): from 2.8 min (8 steps) to 9.2 min (15 steps) on 16 vCPUs, summing to 38 min.", "r²SCAN+U single point, 20 runs (spin-polarised): from 8 s (20 atoms, 64 k-points) to 2.3 min (80 atoms, 16 k-points) on 16 vCPUs (AMD EPYC), summing to 33 min.", "r²SCAN+U single point (20 atoms, 32 k-points, spin-polarised): 11 s on 4 vCPUs (AMD EPYC).", "Together these used 19 vCPU-hours.", "Its runs, timed or not, include those on the perfect crystal."]}}